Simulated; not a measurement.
{"formula": "KBeAlH6", "space_group": "P312", "property": "refractive index and optical absorption", "method": {"name": "r²SCAN by independent particles, moved to HSE06's gap, without excitons, local fields, phonons or spin–orbit coupling", "program": "dft", "known_error": "In our tests on 54 crystals with direct gaps over 1.2 eV, it missed the refractive index measured below the gap by 3% on average, while Abbe numbers were about a quarter too high, and absorption near the edge was often only half the measured."}, "notes": ["The onsets share the error of HSE06's gap. In our tests on 150 semiconductors to which it gave 1 to 4 eV, HSE06 missed the measured gap by 0.3 eV on average, and was up to about 1 eV too narrow in ionic ones.", "The remaining notes are on the crystal's structure and ground state.", "The gap in r²SCAN is typically 20 to 30% too narrow, by our tests."], "structure": {"cell": {"a": 4.402, "c": 5.696}, "sites": [["K", "1a", 0, 0, 0], ["Be", "1d", "1/3", "2/3", 0.5], ["Al", "1f", "2/3", "1/3", 0.5], ["H", "6l", 0.0163, 0.3795, 0.6648]], "relaxed_in": "r²SCAN", "starting_structure": "a calculated one from the Alexandria database"}, "values": {"refractive_index_at_long_wavelengths": 1.8, "electronic_permittivity": 3.24, "refractive_index_at_589_nm": 1.84, "refractive_index_at_589_nm_by_polarisation": {"across c": 1.88, "along c": 1.76}, "birefringence_at_long_wavelengths": 0.108, "birefringence_at_589_nm": 0.126, "abbe_number": 26, "onset_of_direct_absorption_at_1_per_μm_eV": 5.15, "onset_above_band_gap_eV": 1.49, "onset_of_direct_absorption_at_10_per_μm_eV": 5.48, "direct_absorption_at_589_nm_per_μm": 0, "efficiency_of_an_ideal_solar_cell_0.5_μm_thick_by_direct_absorption_percent": 0.0}, "ground_state": {"method": "r²SCAN", "program": "dft", "energy_above_hull_meV_per_atom": 64, "magnetic_order": "none"}, "notes_on_the_results": {"notes": ["Every transition is moved up by 0.64 eV, which makes the least direct gap 3.66 eV, as in HSE06. That is also its band gap.", "The transition across r²SCAN's least direct gap, at Γ, is weak: its Kane energy 2|p|²/m is 0.02 eV, as a mean over polarisations (0.03 across c and 0.00 along c). That is summed over the 2 transitions within about 0.03 eV of the lowest. No transition at that point up to 3.0 eV higher has a mean Kane energy of 1 eV.", "Direct absorption that is under 1 per μm, but can still matter in a thick piece, begins at the least direct gap of 3.66 eV.", "Some polarisation reaches 1 per μm at 5.07 eV, and at 5.15 eV all of them do, a spread of 0.09 eV. By axis, it is first reached at 5.15 eV across c and 5.07 eV along c.", "Up to 11 eV, the mean ε₂, smoothed by 0.1 eV, has peaks of 3.8 at 5.9 eV, 3.7 at 7.0 eV, 7.5 at 8.2 eV and 6.9 at 8.8 eV."]}, "run_times": {"this_property": ["HSE06 single point with band energies (9 atoms, 81 k-points, bands at 3 k-points): 9 s on 16 vCPUs (Intel Xeon).", "r²SCAN single point with independent-particle optics (9 atoms, 245 k-points, 34 bands, k·p interpolation between the k-points): 29 s on 4 vCPUs (Intel Xeon).", "r²SCAN single point with independent-particle optics (9 atoms, 245 k-points, 1 k-point for the optics, 14 empty bands): 11 s on 4 vCPUs (Intel Xeon).", "Together these used 5.1 vCPU-minutes."]}}